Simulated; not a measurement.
{"formula": "Ta6Nb3Au", "space_group": "P2_1/m", "property": "plasma frequency and Fermi velocity", "method": {"name": "r²SCAN", "program": "The DFT code and BoltzTraP2 26.3.1", "known_error": "In our tests on 28 metals, its plasma frequencies missed the measured ones by 13% in the median and were mostly too high, most of all in the magnets Fe and FeSn, at 1.7 and 2.6 times the measured."}, "notes": ["BoltzTraP2 interpolated the bands from 3219 irreducible k-points. The sums over the Fermi surface are at 300 K, without spin–orbit coupling. The plasma frequency is Drude's, unscreened. All electrons are taken to have one mean free path λ, which isn't calculated. Correlations that make electrons heavier are left out."], "structure": {"cell": {"a": 8.006, "b": 4.728, "c": 9.895, "beta": 107.27}, "sites": [["Ta", "2e", 0.042, 0.25, 0.3945], ["Ta", "2e", 0.2562, 0.25, 0.9991], ["Ta", "2e", 0.3458, 0.25, 0.2996], ["Ta", "2e", 0.4483, 0.25, 0.591], ["Ta", "2e", 0.6463, 0.25, 0.1944], ["Ta", "2e", 0.8677, 0.25, 0.8013], ["Nb", "2e", 0.1599, 0.25, 0.7021], ["Nb", "2e", 0.7471, 0.25, 0.4988], ["Nb", "2e", 0.9454, 0.25, 0.0971], ["Au", "2e", 0.5614, 0.25, 0.8839]], "relaxed_in": "r²SCAN", "starting_structure": "a calculated one from the Alexandria database"}, "values": {"plasma_frequency_eV": 3.19, "rms_fermi_velocity_1e5_m_per_s": 2.9, "resistivity_times_mean_free_path_1e-16_ohm_m2": 15.6, "lowest_plasma_frequency_eV": 2.51, "highest_plasma_frequency_eV": 3.79, "resistivity_times_mean_free_path_along_best_axis_1e-16_ohm_m2": 12.3, "resistivity_times_mean_free_path_along_worst_axis_1e-16_ohm_m2": 22.8}, "ground_state": {"method": "r²SCAN", "program": "dft", "energy_above_hull_meV_per_atom": 25, "magnetic_order": "none"}, "notes_on_the_results": {"notes": ["The plasma frequency is 3.79 eV at 2° from a, 3.15 along b and 2.51 at 2° from the normal to the ab plane, with a root mean square of 3.19. On their own k-mesh, these sums have 0.83 states per eV and atom at the Fermi level.", "The resistivity times λ is 12.3 × 10⁻¹⁶ Ω m² at 2° from a, 14.9 along b and 22.8 at 2° from the normal to the ab plane, with a harmonic mean of 15.6."]}, "run_times": {"this_property": ["r²SCAN single point with band energies, 13 runs (20 atoms, 140 k-points): from 18 s (bands at 63 k-points) to 2.3 min (bands at 320 k-points) on 16 vCPUs, summing to 15 min.", "BoltzTraP2, band interpolation and Boltzmann transport, 4 runs (20 atoms, 14 bands): from 3 s (63 irreducible k-points) to 12 s (1,180 irreducible k-points) on 4 vCPUs (AMD EPYC), summing to 24 s.", "BoltzTraP2, band interpolation and Boltzmann transport (20 atoms, 14 bands, 3,219 irreducible k-points): 34 s on 32 vCPUs (AMD EPYC).", "Together these used 4.4 vCPU-hours."]}}